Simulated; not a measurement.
{"formula": "Zr3Pt2In3", "space_group": "P-62m", "property": "relaxed structure and formation energy", "method": {"name": "r²SCAN", "program": "dft", "known_error": "On alloys and other crystals with few anions or none in our tests, it missed measured formation enthalpies by 0.05 eV per atom and volumes by 1.5% on average. Its competing phases and elements may have used one too. Put on one zero, their energies agreed within 0.13 meV per atom in nine of ten, but about one magnetic run in fifty ended in another state."}, "notes": ["A learned potential took the relaxation's first steps, and DFT finished it. No distortion of lower symmetry was looked for, except any that an order of spins or orbitals brings, so the crystal may be unstable against one.", "The values with spin–orbit coupling rest on a further run, with no atom moved. All the others leave it out.", "The hull is built from a list of measured and predicted phases of these elements, in the same method. Most of those were relaxed by a learned potential and then loosely by DFT, which in a few left the potential's cell as it was.", "In our tests the cohesive energies of 22 transition metals missed by 0.4 eV per atom on average, and a compound carries its elements' errors in proportion.", "The states at the Fermi level are averaged over about 0.1 eV.", "The formation energy is relative to ω-Zr (lower in r²SCAN than its usual form), fcc Pt and tetragonal In.", "Our list of phases has no other structure of this formula, so none was compared."], "structure": {"cell": {"a": 7.463, "c": 3.412}, "sites": [["Zr", "3f", 0.4161, 0, 0], ["Pt", "2d", "1/3", "2/3", 0.5], ["In", "3g", 0.7669, 0, 0.5]], "relaxed_in": "r²SCAN", "before_relaxation": {"source": "a calculated one from the Alexandria database", "space_group": "P-62m", "cell": {"a": 7.556, "c": 3.378}, "sites": [["Zr", "3f", 0.4129, 0, 0], ["Pt", "2d", "1/3", "2/3", 0.5], ["In", "3g", 0.7663, 0, 0.5]]}}, "values": {"formation_energy_eV_per_atom": -0.798, "energy_above_hull_meV_per_atom": 16, "cohesive_energy_eV_per_atom": 5.25, "band_gap_eV": 0.0, "states_at_fermi_level_per_eV_per_atom": 0.49, "unenhanced_sommerfeld_coefficient_mJ_per_K2_per_mol_of_atoms": 1.16, "density_g_per_cm3": 10.17, "volume_Å3_per_atom": 20.57, "magnetic_order": "none", "formation_energy_with_spin_orbit_eV_per_atom": -0.795, "band_gap_with_spin_orbit_eV": 0.0, "states_at_fermi_level_with_spin_orbit_per_eV_per_atom": 0.49, "dimensions_of_bonding": 3, "is_polar": false, "nearest_neighbours_Å": {"Zr–Pt": 2.82, "Pt–In": 2.93}, "neighbours": {"Zr": "4 Pt at 2.82 Å, 6 In (2 at 3.13 and 4 at 3.19 Å) and 2 Zr at 3.41 Å", "Pt": "6 Zr at 2.82 Å and 3 In at 2.93 Å", "In": "2 Pt at 2.93 Å, 4 In (2 at 3.01 and 2 at 3.41 Å) and 6 Zr (2 at 3.13 and 4 at 3.19 Å)"}, "shortest_distances_of_other_pairs_Å": {"Pt–Pt": 3.41}, "lowest_mixture_of_other_formulas": [{"formula": "Zr2Pt2In", "space_group": "P4_2/mnm", "share_of_atoms": 0.625, "formation_energy_eV_per_atom": -1.063, "structure_is_from": "our own calculations"}, {"formula": "ZrIn2", "space_group": "I4_1/amd", "share_of_atoms": 0.375, "formation_energy_eV_per_atom": -0.4, "structure_is_from": "the Materials Project"}], "energy_above_that_mixture_meV_per_atom": 16}, "notes_on_the_results": {"notes": ["The relaxed crystal is itself among the listed phases, one from Alexandria.", "No lower state came from starting with parallel or opposed spins."]}, "run_times": {"relaxation_and_ground_state": ["The learned potential PET-MAD, first guess at the structure, which DFT may not use (8 atoms): 11 s on 4 vCPUs (Intel Xeon).", "r²SCAN single point, 9 runs: from 14 s (8 atoms, 250 k-points, light settings) to 37 s (16 atoms, 5×5×5 k-mesh, spin-polarised, light settings) on 4 vCPUs (AMD EPYC), summing to 3.4 min.", "r²SCAN single point, 3 runs (16 atoms, 180 k-points, spin-polarised, light settings): 27 to 29 s each on 16 vCPUs (AMD EPYC), summing to 84 s.", "r²SCAN relaxation (8 atoms, 275 k-points, 4 steps): 21 s on 4 vCPUs (AMD EPYC).", "r²SCAN single point with band energies (8 atoms, 324 k-points, bands at 140 k-points): 38 s on 4 vCPUs (AMD EPYC).", "r²SCAN single point with density of states (8 atoms, 144 k-points, 1,152-point k-mesh for the density of states): 22 s on 4 vCPUs (AMD EPYC).", "r²SCAN+SOC single point with density of states (8 atoms, 144 k-points, 1,152-point k-mesh for the density of states): 30 s on 16 vCPUs (AMD EPYC).", "Together these used 50 vCPU-minutes."]}}